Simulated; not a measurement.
{"formula": "CrP3O9", "space_group": "Cc", "property": "magnetic ordering temperature, exchange couplings and magnons", "method": {"name": "r²SCAN+U (U = 1 eV on Cr) fit to collinear orders' energies, with a classical Monte Carlo", "program": "The DFT code and UppASD 6.0.2", "known_error": "On oxides and fluorides with a U it was mostly too low, and came within a quarter of the measured ordering temperature for 7 of 9 in our first test but only 1 of 11 in a second, where it gave 0.1 to 2 times the measured one, and it was far too high for a ferromagnetic iodide."}, "notes": ["These values belong to the calculated collinear order, which may well not be the real one, and another order would have others.", "The couplings are from the energies of collinear orders, with the relaxed crystal held. 15 runs were made, in cells of up to 52 atoms. The k-meshes have 16 to 36 points.", "The model leaves out anisotropy, which can hold a collinear order against a small gain.", "The Curie–Weiss temperature is much rougher than an ordering temperature, and can have the wrong sign where couplings compete.", "A coupling's neighbours are the number of such pairs that an atom of its first site has, on average.", "With the same couplings, quantum spins S would have mean-field and Curie–Weiss temperatures (S + 1)/S times as large as these classical ones.", "With a U the couplings and magnons may still be too strong. Classical spins order too low, which can hide that in the temperature.", "The remaining notes are on the crystal's structure and ground state.", "In our tests on oxides, the gap in r²SCAN with a U missed measured ones by 0.5 eV on average, and was about as often too wide as too narrow.", "r²SCAN+U can choose the wrong magnetic order, or give one to a crystal that really has none."], "caution": "Some of these results are doubtful; see the notes after them.", "structure": {"cell": {"a": 13.064, "b": 6.427, "c": 9.369, "beta": 126.55}, "sites": [["Cr", "4a", 0, 0.239, 0], ["P", "4a", 0.1358, 0.102, 0.8216], ["P", "4a", 0.2429, 0.4499, 0.7365], ["P", "4a", 0.362, 0.0861, 0.6758], ["O", "4a", 0.0269, 0.1155, 0.8329], ["O", "4a", 0.1181, 0.0358, 0.181], ["O", "4a", 0.1518, 0.4074, 0.0893], ["O", "4a", 0.1664, 0.3284, 0.7918], ["O", "4a", 0.265, 0.05, 0.007], ["O", "4a", 0.2779, 0.2827, 0.647], ["O", "4a", 0.3577, 0.4608, 0.4023], ["O", "4a", 0.3962, 0.029, 0.3368], ["O", "4a", 0.4682, 0.1509, 0.6683]], "relaxed_in": "r²SCAN+U (U = 1 eV on Cr)", "starting_structure": "a calculated one from the Materials Project"}, "values": {"curie_temperature_K": null, "mean_field_temperature_K": null, "curie_weiss_temperature_K": 2.3, "model_keeps_the_order": false, "magnon_bandwidth_meV": null, "mean_spins_with_what_they_induce_μB": {"Cr": 3.0}, "chief_couplings": [{"pair": "Cr–Cr", "distance_Å": 5.31, "neighbours": 2, "J_meV": -0.32}, {"pair": "Cr–Cr", "distance_Å": 5.6, "neighbours": 2, "J_meV": 0.25}, {"pair": "Cr–Cr", "distance_Å": 5.76, "neighbours": 2, "J_meV": 0.34}, {"pair": "Cr–Cr", "distance_Å": 7.28, "neighbours": 2, "J_meV": 0.02}]}, "ground_state": {"method": "r²SCAN+U", "program": "dft", "energy_above_hull_meV_per_atom": 9, "magnetic_order": "ferromagnetic", "kind_of_order_is_decided_in_this_method": false}, "notes_on_the_results": {"notes": ["They are fitted to E = −Σ J e·e over pairs of unit vectors, so a positive J favours parallel spins. There are 7 couplings, out to 8.2 Å, which take in those of longer bonds. Of the couplings, 3 are too small to tell from none, and taken as none. The fit misses the energies by 0.01 meV per spin, where those energies span 1.8 meV per spin. One of the orders lies 0.59 meV per spin below the calculated order.", "All of one atom's couplings add up to: Cr +0.59 meV.", "Cooled in UppASD, the model ends in another collinear order, 0.60 meV per spin below this order. That gain is 67.0% of the cooled state's energy. In that state the Cr–Cr pairs at 5.31 Å that are parallel in this order have a mean cosine of −1.00, and the Cr–Cr pairs at 7.28 Å that are parallel in this order have a mean cosine of −1.00.", "In a classical Monte Carlo (UppASD) the cooled state orders at 4.9 K, against 6.9 K in mean field. Since that state isn't the collinear order that was calculated, neither of its temperatures is given as a value.", "The remaining notes are on the crystal's structure and ground state.", "The crystal lies 9 meV per atom above another structure of this formula, a measured one (COD 2106239) in space group P2_1/c.", "The magnetic order is undecided, since the lowest states are too close to rank with confidence.", "The gap depends on the order: in r²SCAN+U and on the same k-points, another state, with opposed spins and no net moment, has a gap that is 0.20 eV wider."]}, "run_times": {"this_property": ["r²SCAN+U single point, 15 runs (spin-polarised): from 12 s (26 atoms, 36 k-points) to 41 s (52 atoms, 18 k-points) on 16 vCPUs (AMD EPYC), summing to 6.3 min.", "UppASD, classical Heisenberg Monte Carlo temperature scan with the model's ground state (2 spins and 8 couplings per cell, supercells of some thousands of spins): 23 s on 16 vCPUs (Intel Xeon).", "Together these used 1.8 vCPU-hours."]}}